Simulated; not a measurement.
{"formula": "V2RhPd3", "space_group": "Pmm2", "property": "magnetic moments under pressure", "method": {"name": "r²SCAN, from cells of slightly less and more volume with the shape and atoms relaxed, at 0 K", "program": "dft", "known_error": "In our tests of r²SCAN on three strongly magnetic metals, the net moment's fall with pressure was within 12% of the measured one in two of them, but three times too small in YFe₂, and in 29 crystals whose d ln m/d ln V was 1 or more, another meta-GGA found no magnetic order in half, and typically differed by a factor of two in the rest."}, "notes": ["The remaining notes are on the crystal's structure and ground state.", "r²SCAN can give a metal moments that are too large, or that the real one lacks, and can choose the wrong order."], "structure": {"cell": {"a": 2.745, "b": 3.706, "c": 8.36}, "sites": [["V", "1a", 0, 0, 0], ["V", "1d", 0.5, 0.5, 0.486], ["Rh", "1a", 0, 0, 0.3397], ["Pd", "1a", 0, 0, 0.6595], ["Pd", "1d", 0.5, 0.5, 0.1614], ["Pd", "1d", 0.5, 0.5, 0.8368]], "relaxed_in": "r²SCAN", "starting_structure": "a calculated one from the Open Quantum Materials Database"}, "values": {"log_moment_slope_with_log_volume": 4.27, "hydrostatic_bulk_modulus_GPa": 190}, "ground_state": {"method": "r²SCAN", "program": "dft", "energy_above_hull_meV_per_atom": 43, "magnetic_order": "antiferromagnetic"}, "notes_on_the_results": {"notes": ["With 2% less and more volume (steps of 0.02 in ln V), and the shape and atoms relaxed, in the same magnetic order, the pressure changes by +4.01 and −3.59 GPa, which is a bulk modulus of 190 GPa. Each 1% of volume changes a by 0.37%, b by 0.22% and c by 0.41%.", "The integral of the spin density's size, which is 0.48 μB per atom, changes by −8.69% when squeezed and by +8.38% when stretched, so d ln m/d ln V is 4.27."]}, "run_times": {"this_property": ["r²SCAN relaxation in a fixed cell, 8 runs (24 atoms, 280 k-points, spin-polarised): from 2.1 min (2 steps) to 7.9 min (3 steps) on 16 vCPUs, summing to 31 min."]}}